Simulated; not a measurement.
{"formula": "K3Ce2ZrS6", "space_group": "C2/m", "property": "band gap", "method": {"name": "HSE06, without phonons or spin–orbit coupling", "program": "dft", "known_error": "We have no test on such magnets, and in our tests on 44 magnetic insulators of 3d metals HSE06 missed the measured gap by 0.7 eV on average."}, "notes": ["Whether the gap is direct is judged in the zone of the magnetic cell, which is twice as large as the crystal's primitive cell and folds its bands.", "The remaining notes are on the crystal's structure and ground state.", "r²SCAN leaves the 4f electron of trivalent Ce at the Fermi level, which can make an insulator a metal. A partly filled 4f shell has several states in r²SCAN, and a calculation can end in one that is up to 0.1 eV per atom above the lowest.", "r²SCAN+rVV10 can give a metal moments that are too large, or that the real one lacks, and can choose the wrong order."], "caution": "Some of these results are doubtful; see the notes after them.", "structure": {"cell": {"a": 7.049, "b": 12.223, "c": 7.642, "beta": 108.02}, "sites": [["K", "2a", 0, 0, 0], ["K", "4g", 0, 0.3309, 0], ["Ce", "4h", 0, 0.1657, 0.5], ["Zr", "2d", 0, 0.5, 0.5], ["S", "4i", 0.2581, 0, 0.7071], ["S", "8j", 0.2245, 0.344, 0.7063]], "relaxed_in": "r²SCAN+rVV10", "starting_structure": "a calculated one from the Alexandria database"}, "values": {"band_gap_eV": 0.5, "gap_type": "indirect", "least_direct_gap_eV": 0.69}, "ground_state": {"method": "r²SCAN+rVV10", "program": "dft", "energy_above_hull_meV_per_atom": 41, "band_gap_eV": 0.0, "magnetic_order": "antiferromagnetic"}, "notes_on_the_results": {"notes": ["HSE06's state is the lower of two that were found with the d or f orbitals filled differently, by 32 meV per atom.", "The structure was relaxed as a metal's, since r²SCAN+rVV10 leaves it no gap."]}, "run_times": {"this_property": ["HSE06 single point with band energies, 3 runs (24 atoms, 24 k-points, spin-polarised): from 20 min to 54 min (both of those: bands at 10 k-points) on 32 vCPUs (Intel Xeon), summing to 96 min.", "PBEsol+U single point, 2 runs (24 atoms, 4 k-points, spin-polarised): 23 s to 2.2 min each on 4 vCPUs (Intel Xeon).", "PBEsol+U search for the lowest filling of the orbitals (24 atoms, 4 k-points, spin-polarised, light settings): 67 s on 4 vCPUs (Intel Xeon).", "Together these used 52 vCPU-hours."]}}